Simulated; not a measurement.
{"formula": "BaSrMgSe3", "space_group": "Pnma", "property": "band gap", "method": {"name": "HSE06, without phonons or spin–orbit coupling, but for the values that name the coupling", "program": "dft", "known_error": "In our tests on 150 semiconductors to which it gave 1 to 4 eV, HSE06 missed the measured gap by 0.3 eV on average, and was up to about 1 eV too narrow in ionic ones."}, "notes": ["In our tests on 16 gaps under 4 eV, HSE06 with the coupling was 0.2 eV narrower than measured on average, and it can be 1 eV narrower in an ionic crystal."], "values": {"band_gap_eV": 2.9, "gap_type": "direct", "valence_top_at": "Γ", "conduction_bottom_at": "Γ", "least_direct_gap_eV": 2.9, "band_gap_with_spin_orbit_eV": 2.81}, "structure": {"cell": {"a": 9.088, "b": 4.449, "c": 17.122}, "sites": [["Ba", "4c", 0.0786, 0.25, 0.2094], ["Sr", "4c", 0.2396, 0.25, 0.9563], ["Mg", "4c", 0.121, 0.25, 0.6286], ["Se", "4c", 0.0125, 0.25, 0.405], ["Se", "4c", 0.1848, 0.25, 0.7753], ["Se", "4c", 0.3731, 0.25, 0.564]], "relaxed_in": "r²SCAN+rVV10", "starting_structure": "a calculated one from the Open Quantum Materials Database"}, "ground_state": {"method": "r²SCAN+rVV10", "program": "dft", "energy_above_hull_meV_per_atom": 35, "band_gap_eV": 2.44, "magnetic_order": "none"}, "notes_on_the_results": {"notes": ["The gap with spin–orbit coupling is HSE06's, less the 0.09 eV that the coupling takes from the gap in r²SCAN on this structure."]}, "run_times": {"this_property": ["HSE06 single point with band energies (24 atoms, 20 k-points, bands at 4 k-points): 54 s on 32 vCPUs (Intel Xeon).", "r²SCAN single point (24 atoms, 16 k-points): 24 s on 4 vCPUs (Intel Xeon).", "r²SCAN single point (24 atoms, 56 k-points): 20 s on 16 vCPUs (Intel Xeon).", "r²SCAN single point with band energies (24 atoms, 16 k-points, bands at 32 k-points): 23 s on 16 vCPUs (Intel Xeon).", "r²SCAN single point with band energies (24 atoms, 16 k-points, bands at 4 k-points): 30 s on 4 vCPUs (Intel Xeon).", "r²SCAN+SOC single point with band energies (24 atoms, 16 k-points, with a search for the band edges over many further k-points): 46 s on 16 vCPUs (Intel Xeon).", "Together these used 56 vCPU-minutes.", "Of these, the runs added for a study of the band edges with spin–orbit coupling (methods run: r²SCAN, r²SCAN+SOC) used 27 vCPU-minutes.", "A calculation may also rest on runs that weren't added for it."]}}